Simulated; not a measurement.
{"formula": "Ni2RhPd", "space_group": "I4/mmm", "property": "orbital make-up of the electronic states", "method": {"name": "r²SCAN, with Löwdin's projections of the states", "program": "our DFT code", "known_error": "In our tests on 61 crystals, our DFT code and VASP agreed within 0.05 eV on a centre and 1 point on a share nine times in ten, but another choice of orbitals often changes a share by 10 to 60% of itself, and typically moves a centre by 0.1 eV, or by 0.3 for an early metal's d and 0.7 for a metal's p."}, "notes": ["Our DFT code projects the states on free atoms' orbitals, made orthogonal by Löwdin's method, and our own script averages over energy, so counts and shares are approximate.", "A shell's centre is the mean energy of the middle 80% of its filled states, over all its element's atoms, and its marks are the means around their 10% and 90% points. Its count includes its share of the bonds, so a formally empty shell has one too.", "Energies are from the Fermi level, and states are counted down to −12 eV. A shell may have gaps between its marks, so its centre is a mean and needn't be a level. Weight in a distant band can pull a mark far out, and the centre too.", "Densities of states are of both spins, and are converged to about 5%, except beside narrow peaks and in dips. Those at the Fermi level are averaged over about 0.1 eV, so beside a steep edge they take in its tail.", "The rest of the states lies in shells that aren't named, such as most elements' outer s, or in no orbital, as between the atoms. Most metals' empty p shells aren't projected on, so their neighbours' counts and shares take in part of that weight.", "The remaining notes are on the crystal's structure and ground state.", "r²SCAN can give a metal moments that are too large, or that the real one lacks, and can choose the wrong order."], "caution": "The crystal's structure or ground state is in some doubt; see the notes after the results.", "structure": {"cell": {"a": 3.761, "c": 7.156}, "sites": [["Ni", "4d", 0, 0.5, 0.25], ["Rh", "2a", 0, 0, 0], ["Pd", "2b", 0, 0, 0.5]], "relaxed_in": "r²SCAN", "starting_structure": "a calculated one from the Alexandria database"}, "values": {"filled_shells": {"Ni 3d": {"electrons_per_atom": 8.7, "centre_eV": -2.12, "lower_mark_eV": -4.2, "upper_mark_eV": -0.6}, "Rh 4d": {"electrons_per_atom": 8.3, "centre_eV": -2.74, "lower_mark_eV": -5.2, "upper_mark_eV": -0.6}, "Pd 4d": {"electrons_per_atom": 9.3, "centre_eV": -3.47, "lower_mark_eV": -5.3, "upper_mark_eV": -1.0}}, "states_at_the_fermi_level_per_eV_per_atom": 1.06, "mean_states_per_eV_per_atom_in_ranges_from_the_fermi_level": {"−1.5 to 0 eV": 1.76, "−0.3 to 0 eV": 1.14, "0 to 0.3 eV": 1.04, "0 to 1.5 eV": 0.72}, "shares_at_the_fermi_level_percent": {"Ni 3d": 56, "Rh 4d": 21, "Pd 4d": 14, "the rest": 9}, "states_at_the_fermi_level_per_eV_per_atom_of_its_element": {"Ni 3d": 1.19, "Rh 4d": 0.87, "Pd 4d": 0.6}}, "ground_state": {"method": "r²SCAN", "program": "our DFT code", "energy_above_hull_meV_per_atom": 56, "magnetic_order": "ferromagnetic"}, "notes_on_the_results": {"notes": ["Within 1.5 eV of the Fermi level the density of states, per eV and atom and averaged over about 0.1 eV, is highest (2.39) at −1.45 eV. Within 1.5 eV of the Fermi level it is lowest (0.25) at the upper end of that range.", "The remaining notes are on the crystal's structure and ground state.", "The ground state leaves out spin–orbit coupling, which is strong on Rh, and can change or remove the moments, and with them the order and any gap."]}, "run_times": {"this_property": ["Our DFT code, r²SCAN single point with density of states (4 atoms, 11×11×11 k-mesh, 20×20×20 k-mesh for the density of states, spin-polarised): 32 s on 16 vCPUs (Intel Xeon)."]}}